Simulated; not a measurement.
{"formula": "Sr3Ge2O7", "space_group": "I4/mmm", "property": "Bader charges", "method": {"name": "r²SCAN, with Bader's analysis of the density", "program": "our DFT code", "known_error": "In our tests on over 100 crystals, our DFT code's and VASP's mean charges of an element differed by 0.01 e in the median, and by about 0.3 e at most, in perchlorates, where our DFT code's match a calculation with all the electrons."}, "notes": ["A Bader charge is not an oxidation state: in a salt it's usually smaller, and in an alloy it also counts how the atoms share the space.", "Our own script averages the atoms' charges, and gives any maximum of the density on a bond between two like atoms of a non-metal or metalloid to those atoms.", "The remaining notes are on the crystal's structure and ground state.", "The gap in r²SCAN is typically 20 to 30% too narrow, by our tests."], "structure": {"cell": {"a": 3.823, "c": 19.938}, "sites": [["Sr", "2a", 0, 0, 0], ["Sr", "4e", 0, 0, 0.1838], ["Ge", "4e", 0, 0, 0.404], ["O", "2b", 0, 0, 0.5], ["O", "4e", 0, 0, 0.3094], ["O", "8g", 0, 0.5, 0.0947]], "relaxed_in": "r²SCAN", "starting_structure": "a calculated one from the Open Quantum Materials Database"}, "values": {"mean_charges_e": {"Sr": 1.6, "Ge": 2.54, "O": -1.41}, "mean_basin_volumes_Å3": {"Sr": 15.4, "Ge": 6.0, "O": 12.5}}, "ground_state": {"method": "r²SCAN", "program": "our DFT code", "energy_above_hull_meV_per_atom": 76, "magnetic_order": "none"}, "run_times": {"this_property": ["Our DFT code, r²SCAN single point with Bader charges (12 atoms, 256 k-points): 12 s on 4 vCPUs (AMD EPYC)."]}}